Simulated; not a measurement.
{"formula": "Ca2AuGeSi2", "space_group": "Fmmm", "property": "Mössbauer parameters", "of": {"nucleus": "197Au"}, "method": {"name": "r²SCAN", "program": "dft", "known_error": "Those of linear gold(I) were 11 to 38% too small, and those of square-planar gold(III) up to 1.9 mm/s off, most of all where the measured one is near zero."}, "notes": ["Spin–orbit coupling is left out, which can move the gradients at and beside Au. In our tests it moved some heavy elements' by next to nothing, and Bi's in Bi₂Se₃ by over half.", "The line was fitted to shifts from −1.47 to +2.45 mm/s, so one outside that range may be further off."], "values": {"sites": {"Au": {"isomer_shift_mm_per_s": null, "quadrupole_splitting_mm_per_s": 3.65, "Vzz_1e21_V_per_m2": 33.7, "asymmetry": 0.35, "Vzz_axis": "along b"}}}, "structure": {"cell": {"a": 8.305, "b": 8.708, "c": 14.371}, "sites": [["Ca", "8f", 0.25, 0.25, 0.25], ["Ca", "8h", 0, 0.2476, 0], ["Au", "8i", 0, 0, 0.3378], ["Ge", "8i", 0, 0, 0.1631], ["Si", "16n", 0.2513, 0, 0.4195]], "relaxed_in": "r²SCAN", "starting_structure": "a guess, made by putting other elements into a known structure and scaling its cell"}, "ground_state": {"method": "r²SCAN", "program": "dft", "energy_above_hull_meV_per_atom": 0, "magnetic_order": "none"}, "notes_on_the_results": {"notes": ["The parameters are for atoms at rest. Velocities are for the γ ray of 77.3 keV. The splitting has the sign of eQVzz, for the ground level's tabulated quadrupole moment Q of +547 mb (Stone, IAEA, INDC(NDS)-0833, 2021).", "At Au the isomer shift comes out as +3.95 mm/s.", "By Löwdin's projections in the DFT code, Au's d orbitals hold 9.58 electrons, and dxy + dx²−y² − (dxz + dyz)/2 − dz² is −0.09, with z along the axis of Vzz. These counts move charge from anions to cations, so they compare only between sites with like neighbours, and to about 0.03 electron. A positive imbalance makes Vzz more positive, but uneven p orbitals, which aren't counted, often outweigh it.", "The isomer shift is against a source in Pt, from the density at the nucleus by a straight line that is fitted to the measured shifts of 12 sites. It misses those by nearly a fifth of their range, so the shift isn't given as a value."]}, "run_times": {"this_property": ["r²SCAN single point with electric field gradients (12 atoms, 864 k-points): 49 s on 4 vCPUs (Intel Xeon).", "r²SCAN single point with electric field gradients on a coarser k-mesh as a check (12 atoms, 360 k-points): 46 s on 4 vCPUs (Intel Xeon).", "r²SCAN single point (12 atoms, 360 k-points): 10 s on 16 vCPUs (AMD EPYC).", "Together these used 9.0 vCPU-minutes."]}}